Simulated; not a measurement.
{"formula": "CuHg(SeO3)2", "space_group": "P2_1/c", "property": "relaxed structure and ground state", "method": {"name": "BEEF-vdW", "program": "VASP 6.6.1", "in_general": "The crystal is relaxed with density functional theory in VASP, a plane-wave PAW code, using BEEF-vdW, a nonlocal van der Waals functional that was trained on molecules, solids and surfaces, with spin. DFT starts from a learned potential's guess (PET-MAD or PET-OMat) where that lies near the starting structure, and from the starting structure too where the guess goes far. A few collinear magnetic orders are tried wherever a moment survives, and the relaxation keeps the starting symmetry unless such an order lowers it. All this is at 0 K, for perfectly ordered crystals, without zero-point energy, spin–orbit coupling or a Hubbard U. VASP gives the energies, forces and stresses, and our own optimiser moves the atoms and the cell, with the stress corrected for the finite cutoff."}, "structure": {"cell": {"a": 7.708, "b": 11.163, "c": 7.649, "beta": 94.97}, "sites": [["Cu", "4e", 0.1897, 0.093, 0.4873], ["Hg", "4e", 0.2412, 0.0555, 0.0151], ["Se", "4e", 0.0588, 0.7164, 0.7355], ["Se", "4e", 0.4457, 0.6021, 0.1865], ["O", "4e", 0.0314, 0.628, 0.9158], ["O", "4e", 0.0413, 0.6128, 0.5631], ["O", "4e", 0.144, 0.2152, 0.2974], ["O", "4e", 0.2926, 0.0123, 0.7042], ["O", "4e", 0.365, 0.0204, 0.3431], ["O", "4e", 0.4888, 0.6342, 0.4069]], "relaxed_in": "BEEF-vdW", "starting_structure": "a measured one from the Crystallography Open Database", "before_relaxation": {"space_group": "P2_1/c", "cell": {"a": 7.583, "b": 10.367, "c": 7.413, "beta": 95.01}, "sites": [["Cu", "4e", 0.1831, 0.082, 0.4806], ["Hg", "4e", 0.2398, 0.055, 0.0091], ["Se", "4e", 0.0682, 0.7185, 0.7444], ["Se", "4e", 0.4515, 0.6086, 0.1905], ["O", "4e", 0.0391, 0.6163, 0.9184], ["O", "4e", 0.0493, 0.6152, 0.5646], ["O", "4e", 0.1355, 0.2121, 0.2869], ["O", "4e", 0.293, 0.0078, 0.7077], ["O", "4e", 0.3685, 0.0153, 0.3411], ["O", "4e", 0.4971, 0.6423, 0.4134]]}}, "values": {"volume_Å3_per_atom": 16.39, "density_g_per_cm3": 5.25, "formation_energy_eV_per_atom": -0.617, "band_gap_eV": 0.99, "least_direct_gap_eV": 0.99, "magnetic_order": "antiferromagnetic", "net_spin_moment_μB_per_formula_unit": 0.0, "largest_atomic_spin_moment_μB": 0.59}, "measured": ["Measured at an unlisted temperature: a = 7.583 Å, b = 10.367 Å, c = 7.413 Å and β = 95.01° (Cao et al., Dalton Transactions, 2015; COD 7035128). The relaxed volume is 12.9% larger. In the measured cell, the relaxed fractional coordinates put every atom within 0.14 Å of its measured place."], "notes_on_the_results": {"notes": ["Relaxed CuHg(SeO₃)₂: space group P2_1/c, 40 atoms in the primitive cell, 16.39 Å³ per atom, 5.25 g/cm³", "Neighbours: Cu has 5 O (4 at 1.96 to 2.00 and 1 at 2.79 Å) [1 more O at 3.24 Å]. Hg has 5 O at 2.29 to 2.64 Å [2 more O at 2.95 to 3.01 Å]. Se1 and Se2 have 3 O at 1.72 to 1.75 Å [SeO₃ trigonal pyramid]. O1 has 1 Se at 1.72 Å and 2 Cu at 1.96 and 2.79 Å. O2 has 1 Se at 1.75 Å and 2 Hg at 2.30 and 2.48 Å. O3 has 1 Se at 1.74 Å and 1 Cu at 2.00 Å (Se–O–Cu 120°). O4 and O5 have 1 Se at 1.75 Å, 1 Cu at 1.99 Å (Se–O–Cu 118 to 119°) and 1 Hg at 2.49 to 2.64 Å. O6 has 1 Se at 1.73 Å and 1 Hg at 2.29 Å (Se–O–Hg 106°). The shortest Cu–Cu distance is 3.61 Å, Cu–Hg 3.69 Å and Hg–Hg 3.91 Å.", "Formation energy: −0.617 eV per atom, from fcc Cu (space group Fm-3m), fcc Hg (space group Fm-3m, not its usual form; BEEF-vdW hardly binds mercury, so this is a much expanded insulator, and not the metal), trigonal Se (space group P3_121) and O₂ molecules.", "Magnetism: antiferromagnetic, with no net moment. Spins are opposed in all of the Cu–Cu pairs at 3.61 Å and in none at 5.19 Å. The spins form alternating (100) layers, 2.9 to 4.8 Å apart. The moments within atomic spheres, whose radii are about 0.4 of each atom's shortest bond and so grow with it, are Cu ±0.59, O1 ±0.09, O3 ±0.09, O4 ±0.06, O5 ±0.08 μB.", "No state is clearly lower than this one, of those found from 16 collinear starts. On the structure relaxed from parallel spins, rougher runs with fewer k-points give the states these energies in meV per Cu, by the share of Cu–Cu pairs that are opposed: none at 3.61 Å and 1/3 at 5.19 Å, −3.3; this order (all at 3.61 Å and 1/3 at 5.19 Å), −2.3; parallel, 0; all at 3.61 Å and all at 5.19 Å, +0.3. With each relaxed and with the full k-points, this state lies 2.4 meV per Cu below parallel spins. The list leaves out further states, from +0.3 up.", "Band gap (BEEF-vdW): 0.99 eV, direct, at the zone-boundary point k = (0.5, 0.5, 0). Here k is in the reciprocal axes of the conventional cell."]}, "run_times": {"this_calculation": ["The learned potential PET-MAD, first guess at the structure, which DFT may not use (40 atoms): 31 s on 4 vCPUs (AMD EPYC).", "VASP, BEEF-vdW single point, 21 runs: from 3.9 min (40 atoms, 16 k-points, light settings) to 32 min (80 atoms, 9 k-points, spin-polarised, light settings) on 32 vCPUs, summing to 5.0 h.", "The learned potential PET-OMat, finite-difference Hessian to precondition DFT's relaxation, 9 runs: from 13 s to 36 s (both of those: 40 atoms) on 4 vCPUs, summing to 3.1 min.", "VASP, BEEF-vdW relaxation, 9 runs (spin-polarised): from 26 min (40 atoms, 8 k-points, 3 steps) to 2.0 h (80 atoms, 16 k-points, 3 steps) on 32 vCPUs, summing to 7.9 h.", "VASP, BEEF-vdW single point with band energies (40 atoms, 32 k-points, bands at 119 k-points, spin-polarised): 67 min on 32 vCPUs (AMD EPYC).", "Together these used 448 vCPU-hours."]}}